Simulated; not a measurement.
{"formula": "KCaSiO3(OH)", "space_group": "P2_1", "property": "spin–orbit splittings at the band edges", "method": {"name": "r²SCAN with spin–orbit coupling", "program": "dft", "known_error": "In our tests on 11 semiconductors with no atom heavier than tellurium, r²SCAN's split-off energies were typically 5% under the measured ones (in Carrier and Wei, arXiv:cond-mat/0403409), while its gaps are usually too narrow, and its spin splittings have had only one test against measurement (Sakano et al., arXiv:1205.3005)."}, "notes": ["The bands, and so the gap, were made self-consistent with spin–orbit coupling, with no atom moved.", "Coordinates of k are in the reciprocal axes of the conventional cell.", "The remaining notes are on the crystal's structure and ground state.", "The gap in r²SCAN is typically 20 to 30% too narrow, by our tests."], "structure": {"cell": {"a": 5.549, "b": 7.447, "c": 5.605, "beta": 118.93}, "sites": [["K", "2a", 0.1448, 0, 0.2814], ["Ca", "2a", 0.4942, 0.2476, 0.0063], ["H", "2a", 0.4604, 0.7309, 0.4612], ["Si", "2a", 0.1803, 0.489, 0.372], ["O", "2a", 0.1527, 0.9984, 0.7871], ["O", "2a", 0.3101, 0.6715, 0.2904], ["O", "2a", 0.3045, 0.3235, 0.2762], ["O", "2a", 0.3137, 0.4937, 0.7021]], "relaxed_in": "r²SCAN", "starting_structure": "a calculated one from the Materials Project"}, "values": {"r²SCAN_gap_without_the_coupling_eV": 5.04, "r²SCAN_gap_with_the_coupling_eV": 5.04, "valence_top_at": "zone-boundary point k = (0, 0.5, 0)", "conduction_bottom_at": "Γ", "valence_spin_splitting_meV": 0, "conduction_spin_splitting_meV": 0, "conduction_spin_splitting_coefficient_α_eV_Å": "under 0.05"}, "ground_state": {"method": "r²SCAN", "program": "dft", "energy_above_hull_meV_per_atom": 17, "magnetic_order": "none"}, "notes_on_the_results": {"notes": ["Without the coupling, neither edge is a threefold level that lies clear of the other bands, so no split-off energy is given.", "Spins at the valence edge: the band's two branches lie within 1 meV of each other. At the zone-boundary point k = (0, 0.5, 0) the level is fourfold, or nearly, so no one linear coefficient describes it.", "Spins at the conduction edge: the band's two branches lie within 1 meV of each other. Near Γ they have no splitting that is linear in k, or one with a coefficient under 0.05 eV Å."]}, "run_times": {"this_property": ["r²SCAN+SOC single point with band energies (16 atoms, 48 k-points, with a search for the band edges over many further k-points): 63 s on 16 vCPUs (Intel Xeon)."]}}